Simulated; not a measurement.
{"formula": "Ba2Ca2SbAsO", "space_group": "I4mm", "property": "spin–orbit splittings at the band edges", "method": {"name": "r²SCAN with spin–orbit coupling", "program": "dft", "known_error": "In our tests on 11 semiconductors with no atom heavier than tellurium, r²SCAN's split-off energies were typically 5% under the measured ones (in Carrier and Wei, arXiv:cond-mat/0403409), while its gaps are usually too narrow, and its spin splittings have had only one test against measurement (Sakano et al., arXiv:1205.3005)."}, "notes": ["The bands, and so the gap, were made self-consistent with spin–orbit coupling, with no atom moved.", "Coordinates of k are in the reciprocal axes of the conventional cell.", "The remaining notes are on the crystal's structure and ground state.", "Without spin–orbit coupling, a narrow gap in r²SCAN+rVV10 of a compound of Sb, Te, Hg or Tl can be too wide as well as too narrow.", "With spin–orbit coupling a gap in r²SCAN+rVV10 is usually too narrow, so it needn't be nearer the real one than the gap without."], "values": {"r²SCAN_gap_without_the_coupling_eV": 0.74, "r²SCAN_gap_with_the_coupling_eV": 0.57, "valence_top_at": "zone-boundary point k = (0, 0, 1)", "conduction_bottom_at": "zone-boundary point k = (0, 0, 1)", "valence_spin_splitting_meV": 0, "valence_spin_splitting_coefficient_α_eV_Å": "under 0.05", "conduction_spin_splitting_meV": 0, "conduction_spin_splitting_coefficient_α_eV_Å": "under 0.05"}, "structure": {"cell": {"a": 4.783, "c": 17.33}, "sites": [["Ba", "2a", 0, 0, 0], ["Ba", "2a", 0, 0, 0.3365], ["Ca", "4b", 0, 0.5, 0.1602], ["Sb", "2a", 0, 0, 0.7908], ["As", "2a", 0, 0, 0.5398], ["O", "2a", 0, 0, 0.1581]], "relaxed_in": "r²SCAN+rVV10", "starting_structure": "a calculated one from the Open Quantum Materials Database"}, "ground_state": {"method": "r²SCAN+rVV10", "program": "dft", "energy_above_hull_meV_per_atom": 8, "magnetic_order": "none"}, "notes_on_the_results": {"notes": ["Without the coupling, neither edge is a threefold level that lies clear of the other bands, so no split-off energy is given.", "Spins at the valence edge: the band's two branches lie within 1 meV of each other. Near the zone-boundary point k = (0, 0, 1) they have no splitting that is linear in k, or one with a coefficient under 0.05 eV Å. The fit gives about 0.027, which is too small to be resolved here.", "Spins at the conduction edge: the band's two branches lie within 1 meV of each other. Near the zone-boundary point k = (0, 0, 1) they have no splitting that is linear in k, or one with a coefficient under 0.05 eV Å. The fit gives about 0.024, which is too small to be resolved here."]}, "run_times": {"this_property": ["r²SCAN single point, 2 runs (7 atoms): 9 s (75 k-points) and 11 s (243 k-points) on 4 vCPUs (AMD EPYC).", "r²SCAN single point with band energies, 6 runs (7 atoms, 147 k-points): from 10 s (bands at 6 k-points) to 19 s (bands at 66 k-points) on 4 vCPUs (AMD EPYC), summing to 80 s.", "r²SCAN+SOC single point with band energies (7 atoms, 72 k-points, with a search for the band edges over many further k-points): 25 s on 16 vCPUs (AMD EPYC).", "Together these used 13 vCPU-minutes."]}}